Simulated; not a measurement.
{"formula": "Sr8PdCu2", "space_group": "C2/m", "property": "plasma frequency and Fermi velocity", "method": {"name": "r²SCAN+rVV10", "program": "The DFT code and BoltzTraP2 26.3.1", "known_error": "In our tests on 28 metals, its plasma frequencies missed the measured ones by 13% in the median and were mostly too high, most of all in the magnets Fe and FeSn, at 1.7 and 2.6 times the measured."}, "notes": ["BoltzTraP2 interpolated the bands from 4015 irreducible k-points. The sums over the Fermi surface are at 300 K, without spin–orbit coupling. The plasma frequency is Drude's, unscreened. All electrons are taken to have one mean free path λ, which isn't calculated. Correlations that make electrons heavier are left out.", "These are the figures of the magnetic order that is given, and can change much with that order."], "values": {"plasma_frequency_eV": 1.38, "rms_fermi_velocity_1e5_m_per_s": 1.95, "resistivity_times_mean_free_path_1e-16_ohm_m2": 55.1, "lowest_plasma_frequency_eV": 1.23, "highest_plasma_frequency_eV": 1.47, "resistivity_times_mean_free_path_along_best_axis_1e-16_ohm_m2": 50.1, "resistivity_times_mean_free_path_along_worst_axis_1e-16_ohm_m2": 62.2}, "structure": {"cell": {"a": 14.281, "b": 8.103, "c": 8.1, "beta": 90.39}, "sites": [["Sr", "4i", 0.2015, 0, 0.8811], ["Sr", "4i", 0.286, 0, 0.3971], ["Sr", "8j", 0.0393, 0.2496, 0.2556], ["Pd", "2a", 0, 0, 0], ["Cu", "4i", 0.0814, 0, 0.5431]], "relaxed_in": "r²SCAN+rVV10", "starting_structure": "a calculated one from the Alexandria database"}, "ground_state": {"method": "r²SCAN+rVV10", "program": "dft", "energy_above_hull_meV_per_atom": null, "magnetic_order": "antiferromagnetic"}, "notes_on_the_results": {"notes": ["The plasma frequency is 1.47 eV at 7° from the normal to the bc plane, 1.44 along b and 1.23 at 7° from c, with a root mean square of 1.38. On their own k-mesh, these sums have 0.82 states per eV and atom at the Fermi level.", "The resistivity times λ is 50.1 × 10⁻¹⁶ Ω m² at 7° from the normal to the bc plane, 54.5 along b and 62.2 at 7° from c, with a harmonic mean of 55.1.", "The remaining notes are on the crystal's structure and ground state.", "The spin density's absolute value adds up to 2.52 μB per formula unit, and the moments within atomic spheres, without their signs, to 0.05. Before it's relaxed, this state lies 6.0 meV per atom below the one without spin, and 5.6 on a finer k-mesh. Another pattern of the spins is too close in energy to rank, so the pattern is in doubt, and with it the bands near the Fermi level. DFT often gives a metal weak moments that the real one lacks, so this one's may not be real.", "The lowest ferrimagnetic state lies 1.2 meV per atom above this one, with the full k-points and before either is relaxed.", "The energy above the hull has no value, since the competing phases weren't searched for spins that no one atom holds, which could lower them too. The crystal's state without spin lies at least 87 meV per atom above the hull, by our list of measured and predicted phases in the same method, and perhaps much more."]}, "run_times": {"this_property": ["r²SCAN+rVV10 single point with band energies, 25 runs (22 atoms, 108 k-points, spin-polarised): from 4.8 min (bands at 233 k-points) to 27 min (bands at 348 k-points) on 16 vCPUs (Intel Xeon), summing to 3.8 h.", "BoltzTraP2, band interpolation and Boltzmann transport, 4 runs (22 atoms, 22 bands): from 3 s (70 irreducible k-points) to 9 s (466 irreducible k-points) on 16 vCPUs (AMD EPYC), summing to 20 s.", "BoltzTraP2, band interpolation and Boltzmann transport (22 atoms, 22 bands, 1,392 irreducible k-points): 20 s on 4 vCPUs (Intel Xeon).", "BoltzTraP2, band interpolation and Boltzmann transport (22 atoms, 22 bands, 4,015 irreducible k-points): 51 s on 32 vCPUs (AMD EPYC).", "Together these used 62 vCPU-hours."]}}